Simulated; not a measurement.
{"formula": "Na2ZnV2O7", "space_group": "P-42_1m", "property": "phonon spectrum", "method": {"name": "harmonic phonons by finite displacements in r²SCAN", "program": "Our DFT code for the forces and phonopy 4.13 for the dynamical matrices, with our own scripts for the force constants, their interpolation and the sums", "known_error": "In our tests of r²SCAN, 11 of 136 crystals with a measured structure had an imaginary mode, and in 7 crystals whose lowest mode was at 20i to 73i cm⁻¹, VASP's lay within 9 cm⁻¹ of it. Those tests had phonopy's usual interpolation, and not this one, which hasn't been tested against measurement. It's least sure for the softest sound waves, which it can make too stiff or too soft, above all in layers, chains or molecules."}, "notes": ["The force constants are from frozen waves at 6 distinct wavevectors, on a superlattice that is at least 10 Å across.", "The LO–TO splitting is from Born charges and ε∞ found by perturbation theory in our DFT code with r²SCAN.", "The optical frequencies at Γ are without the shift of the longitudinal modes.", "The zone's boundary is listed only where a wave doubles the cell.", "A negative frequency is an imaginary one.", "The remaining notes are on the crystal's structure and ground state.", "In a chromate or an alkali metal's vanadate, the gap in r²SCAN can be too wide, as four were by 15 to 23% in our tests."], "caution": "Some of these results are doubtful; see the notes after them.", "values": {"has_imaginary_modes": true, "most_imaginary_frequency_cm-1": -54, "most_imaginary_at": "X", "highest_frequency_cm-1": 995, "optical_frequencies_at_gamma_cm-1": [-52, -4, 12, 12, 62, 67, 67, 76, 76, 92, 94, 100, 100, 113, 117, 126, 126, 132, 140, 140, 140, 145, 161, 188, 197, 197, 211, 216, 216, 216, 219, 223, 229, 229, 265, 284, 284, 314, 321, 336, 340, 340, 346, 366, 366, 410, 434, 446, 446, 483, 500, 500, 503, 528, 538, 782, 782, 832, 838, 838, 880, 880, 897, 900, 922, 922, 932, 937, 942], "highest_longitudinal_frequency_at_gamma_cm-1": 995, "frequencies_at_zone_boundary_cm-1": {"X": [-54, -54, 44, 44, 46, 46, 58, 58, 70, 70, 84, 84, 88, 88, 90, 90, 116, 116, 120, 120, 125, 125, 150, 150, 169, 169, 186, 186, 205, 205, 211, 211, 214, 214, 233, 233, 253, 253, 282, 282, 320, 320, 336, 336, 356, 356, 364, 364, 425, 425, 443, 443, 493, 493, 504, 504, 534, 534, 794, 794, 833, 833, 883, 883, 895, 895, 922, 922, 934, 934, 940, 940], "Z": [-44, -33, -33, 45, 45, 46, 53, 60, 60, 67, 71, 75, 75, 89, 89, 89, 92, 107, 109, 113, 113, 129, 134, 134, 142, 164, 191, 199, 199, 205, 205, 210, 221, 221, 233, 233, 244, 249, 288, 288, 311, 319, 335, 335, 348, 364, 365, 365, 425, 432, 449, 449, 466, 487, 487, 506, 531, 534, 770, 770, 837, 837, 853, 873, 873, 894, 895, 916, 951, 951, 965, 991], "M": [-28, -28, 8, 8, 46, 46, 66, 66, 71, 71, 82, 82, 84, 84, 84, 84, 101, 101, 128, 128, 134, 134, 143, 143, 170, 170, 185, 185, 203, 203, 209, 209, 221, 221, 228, 228, 275, 275, 275, 275, 318, 318, 340, 340, 342, 342, 368, 368, 423, 423, 443, 443, 491, 491, 507, 507, 536, 536, 790, 790, 835, 835, 885, 885, 888, 888, 923, 923, 933, 933, 942, 942], "A": [-27, -27, 19, 19, 41, 41, 61, 61, 62, 62, 63, 63, 79, 79, 103, 103, 105, 105, 108, 108, 117, 117, 119, 119, 171, 171, 185, 185, 200, 200, 213, 213, 215, 215, 228, 228, 258, 258, 277, 277, 319, 319, 339, 339, 356, 356, 363, 363, 431, 431, 447, 447, 478, 478, 485, 485, 534, 534, 784, 784, 834, 834, 876, 876, 885, 885, 902, 902, 957, 957, 971, 971], "R": [-15, -15, 15, 15, 46, 46, 57, 57, 60, 60, 71, 71, 80, 80, 93, 93, 100, 100, 109, 109, 123, 123, 127, 127, 165, 165, 185, 185, 203, 203, 212, 212, 216, 216, 230, 230, 245, 245, 284, 284, 318, 318, 341, 341, 358, 358, 362, 362, 433, 433, 444, 444, 480, 480, 487, 487, 532, 532, 778, 778, 841, 841, 870, 870, 884, 884, 902, 902, 953, 953, 976, 976]}, "dispersion_cm-1": {"(ζ, 0, 0)": {"ζ = 0": [-52, -4, 0, 0, 0, 12, 20, 62, 67, 73, 76, 92, 92, 94, 100, 103, 113, 117, 126, 130, 132, 140, 140, 144, 145, 161, 188, 197, 202, 211, 216, 216, 216, 219, 223, 229, 238, 265, 284, 292, 314, 321, 337, 340, 346, 349, 366, 367, 410, 434, 446, 451, 483, 500, 500, 503, 528, 538, 782, 810, 832, 838, 878, 880, 897, 900, 921, 922, 932, 937, 937, 942], "ζ = 1/4*": [-58, -36, 20, 30, 36, 41, 52, 61, 67, 70, 78, 85, 89, 91, 96, 97, 114, 115, 121, 126, 131, 133, 142, 151, 156, 164, 190, 197, 197, 208, 208, 212, 217, 220, 228, 232, 243, 262, 283, 286, 316, 321, 336, 338, 349, 355, 364, 367, 414, 436, 439, 448, 487, 498, 501, 504, 530, 537, 785, 805, 832, 836, 880, 881, 895, 898, 922, 922, 932, 936, 938, 942], "ζ = 7/24*": [-58, -40, 24, 35, 38, 45, 57, 61, 67, 69, 79, 83, 89, 91, 94, 96, 114, 115, 120, 125, 130, 131, 143, 152, 159, 165, 190, 195, 198, 207, 207, 212, 216, 219, 229, 232, 244, 261, 283, 285, 317, 321, 336, 338, 350, 357, 363, 367, 416, 436, 438, 448, 488, 497, 502, 504, 531, 536, 786, 803, 832, 836, 881, 882, 895, 897, 922, 922, 933, 936, 939, 942], "ζ = 1/2": [-54, -54, 44, 44, 46, 46, 58, 58, 70, 70, 84, 84, 88, 88, 90, 90, 116, 116, 120, 120, 125, 125, 150, 150, 169, 169, 186, 186, 205, 205, 211, 211, 214, 214, 233, 233, 253, 253, 282, 282, 320, 320, 336, 336, 356, 356, 364, 364, 425, 425, 443, 443, 493, 493, 504, 504, 534, 534, 794, 794, 833, 833, 883, 883, 895, 895, 922, 922, 934, 934, 940, 940]}, "(ζ, ζ, 0)": {"ζ = 0": [-52, -4, 0, 0, 0, 12, 20, 62, 67, 73, 76, 92, 92, 94, 100, 103, 113, 117, 126, 130, 132, 140, 140, 144, 145, 161, 188, 197, 202, 211, 216, 216, 216, 219, 223, 229, 238, 265, 284, 292, 314, 321, 337, 340, 346, 349, 366, 367, 410, 434, 446, 451, 483, 500, 500, 503, 528, 538, 782, 810, 832, 838, 878, 880, 897, 900, 921, 922, 932, 937, 937, 942], "ζ = 1/4*": [-59, -30, 18, 35, 43, 52, 60, 61, 67, 71, 71, 84, 85, 87, 95, 99, 111, 113, 115, 125, 131, 136, 137, 152, 158, 171, 184, 198, 199, 204, 206, 215, 216, 219, 229, 231, 251, 266, 280, 287, 317, 319, 336, 340, 343, 358, 361, 367, 417, 435, 439, 445, 489, 496, 503, 506, 532, 537, 787, 801, 831, 837, 880, 883, 893, 896, 922, 923, 933, 935, 940, 942], "ζ = 1/2": [-28, -28, 8, 8, 46, 46, 66, 66, 71, 71, 82, 82, 84, 84, 84, 84, 101, 101, 128, 128, 134, 134, 143, 143, 170, 170, 185, 185, 203, 203, 209, 209, 221, 221, 228, 228, 275, 275, 275, 275, 318, 318, 340, 340, 342, 342, 368, 368, 423, 423, 443, 443, 491, 491, 507, 507, 536, 536, 790, 790, 835, 835, 885, 885, 888, 888, 923, 923, 933, 933, 942, 942]}, "(0, 0, ζ)": {"ζ = 0": [-52, -4, 0, 0, 0, 12, 12, 62, 67, 67, 76, 76, 94, 100, 100, 113, 115, 117, 126, 126, 132, 140, 140, 145, 150, 166, 188, 197, 197, 211, 216, 216, 216, 223, 229, 229, 245, 270, 284, 284, 314, 321, 337, 340, 340, 346, 366, 366, 410, 434, 446, 446, 493, 500, 500, 503, 528, 541, 782, 782, 832, 838, 838, 880, 880, 900, 901, 922, 922, 932, 942, 995], "ζ = 1/6*": [-53, -9, -9, 25, 26, 26, 41, 65, 68, 68, 74, 74, 95, 97, 97, 99, 107, 117, 122, 123, 123, 137, 137, 142, 153, 160, 189, 197, 197, 210, 213, 213, 217, 223, 231, 231, 244, 265, 285, 285, 313, 321, 338, 338, 339, 351, 366, 366, 413, 434, 447, 447, 485, 497, 497, 505, 528, 540, 779, 779, 836, 837, 837, 877, 877, 898, 899, 931, 931, 936, 940, 994], "ζ = 1/4*": [-53, -17, -17, 34, 34, 35, 55, 66, 66, 70, 74, 74, 89, 92, 93, 93, 104, 111, 113, 119, 119, 135, 135, 138, 150, 161, 190, 198, 198, 210, 210, 210, 219, 223, 232, 232, 244, 260, 286, 286, 313, 320, 337, 337, 342, 356, 365, 365, 417, 434, 447, 447, 478, 493, 493, 505, 529, 538, 776, 776, 837, 837, 841, 875, 875, 897, 898, 930, 938, 938, 949, 993], "ζ = 1/2": [-44, -33, -33, 45, 45, 46, 53, 60, 60, 67, 71, 75, 75, 89, 89, 89, 92, 107, 109, 113, 113, 129, 134, 134, 142, 164, 191, 199, 199, 205, 205, 210, 221, 221, 233, 233, 244, 249, 288, 288, 311, 319, 335, 335, 348, 364, 365, 365, 425, 432, 449, 449, 466, 487, 487, 506, 531, 534, 770, 770, 837, 837, 853, 873, 873, 894, 895, 916, 951, 951, 965, 991]}}, "density_of_states": {"bin_width_cm-1": 50, "percent_of_modes": [5, 15, 11, 6, 12, 5, 6, 5, 6, 5, 4, 0, 0, 0, 0, 3, 3, 6, 5, 3], "percent_imaginary": 2.9}, "mean_frequency_cm-1": null, "zero_point_energy_meV_per_atom": null, "vibrational_entropy_J_per_K_mol_atoms": null, "isochoric_heat_capacity_J_per_K_mol_atoms": null}, "structure": {"cell": {"a": 8.248, "c": 5.062}, "sites": [["Na", "4e", 0.1639, 0.6639, 0.4915], ["Zn", "2a", 0, 0, 0], ["V", "4e", 0.3548, 0.8548, 0.0776], ["O", "2c", 0, 0.5, 0.7975], ["O", "4e", 0.3526, 0.8526, 0.7527], ["O", "8f", 0.0954, 0.171, 0.7924]], "relaxed_in": "r²SCAN", "starting_structure": "a calculated one from the Materials Project"}, "ground_state": {"method": "r²SCAN", "program": "our DFT code", "energy_above_hull_meV_per_atom": 12, "magnetic_order": "none"}, "notes_on_the_results": {"notes": ["For the interpolation, each force constant, apart from the dipoles' part, which is summed by Ewald's method, is shared among its pair's periodic images, with weights that fall as the seventh power of their distance, and the shares are then adjusted to meet Born and Huang's conditions of rotational invariance and zero stress. That leaves the modes at the superlattice's own wavevectors as they were calculated.", "There are imaginary modes at 6 of the 6 wavevectors that were calculated. The lowest calculated mode is 54i cm⁻¹ at X. It has 47% of its kinetic energy on O and 41% on Na, and moves the atoms mostly perpendicular to c. Na moves furthest. So the crystal would distort at 0 K, unless zero-point motion prevents it. Heat can make such a structure stable, which harmonic phonons can't show.", "The sums over the modes don't count as values, since they need every mode to be real. With every imaginary mode, which is 2.9% of all, taken as a real one of the same size, the sums over the zone give a mean frequency of 352 cm⁻¹, a zero-point energy of 65.5 meV per atom, and at 298 K an entropy of 26.0 and a heat capacity of 19.0 J/(K·mol of atoms). The lowest gap in the spectrum runs from 292 to 311 cm⁻¹.", "The dispersion's lines are in the reciprocal axes of the conventional cell, and run from Γ up to the wave that doubles the primitive cell. A point with * is interpolated, which is least sure for the lowest branches, and can make a real mode imaginary, or an imaginary one real. At ζ = 0 the longitudinal modes have their shift for that direction. A mode with * that lies below the lowest calculated one may be the interpolation's own error."]}, "run_times": {"this_property": ["Our DFT code, r²SCAN single point, 23 runs (24 atoms, 32 k-points): 19 to 26 s each on 4 vCPUs (AMD EPYC), summing to 9.4 min.", "Our DFT code, r²SCAN single point, 70 runs (48 atoms, 16 k-points): 11 to 20 s each on 16 vCPUs (AMD EPYC), summing to 18 min.", "Our DFT code, r²SCAN DFPT permittivity and Born charges with their ground state (24 atoms, 24 k-points, further k-points of its own for the field's response): 14 s on 16 vCPUs (AMD EPYC).", "phonopy, phonon spectrum and thermal properties from given force constants (24 atoms): 4 s on 4 vCPUs (AMD EPYC).", "phonopy, phonon spectrum and thermal properties from given force constants (24 atoms): 23 s on 1 vCPU (Intel Xeon).", "phonopy, phonon density of states from given force constants (24 atoms): 3 s on 1 vCPU (Intel Xeon).", "phonopy, phonon dispersion from given force constants (24 atoms): 1 s on 1 vCPU (Intel Xeon).", "Together these used 5.5 vCPU-hours."]}}